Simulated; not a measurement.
{"formula": "RbCu4S3", "space_group": "P4/mmm", "property": "optical response and colour of a metal", "method": {"name": "r²SCAN", "program": "dft", "known_error": "In our tests on 21 metals, its reflectance near 633 nm missed the measured one by 4 percentage points in the median, but by 19 to 28 in copper, TiN and AuAl₂, and in an earlier test by 38 in VN."}, "notes": ["The spectrum is that of independent particles, without local fields or spin–orbit coupling. The free electrons' damping isn't calculated, but taken as 0.1 eV. The transitions between bands are smeared by 0.1 eV, and their lifetimes, which would smooth peaks and dips, are left out.", "A reflectance is a flat surface's at normal incidence, and the colour is that of its mirror reflection in daylight. They and ε are means over polarisations. The film is free-standing and has that mean ε, and the sunlight is AM1.5G. The sphere is far smaller than the wavelength, and a value for a range is a mean over photon energy. The dip is the lowest clear local minimum from 390 to 750 nm, and its place is only rough.", "r²SCAN puts the filled d bands of Cu too high, so any transitions from them begin too low, in a true metal by some tenths of an eV.", "The lowest plasmon is taken as the first energy at which ε₁ rises through zero with an ε₂ under 2, or under 5 if that zero is sharp. The strongest peak of energy loss can lie far higher."], "values": {"unscreened_plasma_energy_of_free_electrons_eV": 2.13, "least_unscreened_plasma_energy_over_polarisations_eV": 0.96, "polarisation_of_plasmon_and_onset": "across c", "lowest_plasmon_eV": 0.97, "interband_onset_eV": null, "width_of_clear_window_above_plasmon_eV": 0.25, "reflectance_percent": {"450 nm": 17, "550 nm": 22, "633 nm": 15, "650 nm": 13}, "permittivity_at_633_nm": {"ε1": 5.1, "ε2": 0.84}, "dip_in_reflectance": {"wavelength_nm": 690, "reflectance_percent": 11}, "interband_ε2": {"0.5 eV": 3.5, "0.75 eV": 2.0, "1 eV": 2.7, "1.25 eV": 2.0, "1.5 eV": 3.8, "2 eV": 0.92, "3 eV": 1.6, "5 eV": 7.6}, "colour_CIELAB": {"L*": 51, "a*": -5, "b*": 4, "C*": 7}, "sunlight_absorbed_by_an_opaque_piece_percent": 77, "daylight_through_a_10_nm_film_percent": 75, "width_of_hyperbolic_range_eV": 0.0, "absorption_of_a_small_sphere_in_water_um2_per_um3": {"400 to 700 nm": 5.5, "700 to 1350 nm": 7.8}, "mean_interband_ε2_from_800_to_2500_nm": 2.5}, "structure": {"cell": {"a": 3.892, "c": 9.483}, "sites": [["Rb", "1a", 0, 0, 0], ["Cu", "4i", 0, 0.5, 0.3454], ["S", "1b", 0, 0, 0.5], ["S", "2h", 0.5, 0.5, 0.2169]], "relaxed_in": "r²SCAN", "starting_structure": "a calculated one from the Materials Project"}, "ground_state": {"method": "r²SCAN", "program": "dft", "energy_above_hull_meV_per_atom": 10, "magnetic_order": "none"}, "notes_on_the_results": {"notes": ["The free electrons' plasma energy is 2.13 eV (2.5 across c and 1.0 along c). The plasmon is given for light polarised across c, where the crystal conducts best. With the transitions between bands, the lowest plasmon lies at 0.97 eV, where that polarisation's ε₁ rises through zero and ε₂, with the free electrons' part, is 1.2. By axis, the lowest plasmons are: 0.97 eV across c and none under 8 eV (a zero at 0.63 eV is too damped) along c.", "Up to 8 eV, the mean ε₂ of the transitions between bands has local peaks of 3.9 at 1.5 eV, 3.2 at 2.3 eV and 8.0 at 5.9 eV. For light polarised across c, the ε₂ of the transitions between bands is already over 1 at 0.3 eV, the lowest energy that is looked at, so no onset is given. But it falls under 1 higher up. Counting only energies below 5 eV, it stays there longest from 0.58 eV, and that stretch ends at 1.22 eV. It stays under 1 from the plasmon up to 1.22 eV, which is a clear window of 0.25 eV.", "Between 0.5 and 5 eV, a small sphere of it in water absorbs with its most prominent peak at 0.82 eV, where its cross-section for each volume is 37 μm² per μm³ and ε is −3.5 + 1.7i for the polarisation that absorbs most. The sphere's plasmon needs ε₁ near −3.5 and a small ε₂.", "From 0.64 eV to 0.97 eV, ε₁ is negative for one polarisation and positive for another. But to count as hyperbolic it has to be larger in size than ε₂ in both, and no such range is 0.05 eV wide. Within that stretch it comes nearest at 0.84 eV, where ε is −2.9 + 1.6i across c and 4.1 + 6.0i along c."]}, "run_times": {"this_property": ["r²SCAN single point with independent-particle optics (8 atoms, 384 k-points, 43 empty bands): 12 min on 4 vCPUs (AMD EPYC)."]}}